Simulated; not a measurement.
{"material": "amorphous Si₀.₆B₀.₄O₁.₈ on GaN", "family": "amorphous insulators on GaN and silicon carbide", "design": {"channel": "GaN", "host": "Si", "guest": "B", "share": 0.4, "nitrogen": 0}, "what": "one cell of amorphous Si₀.₆B₀.₄O₁.₈", "formula": "B18O81Si27", "method": "Quenched from the melt with the learned potential PET-MAD, which also gave the vibrations, and relaxed with its cell in r²SCAN (our DFT code). The gap with vibrations is from one snapshot, so its difference from the gap at rest is noisy. A gap is at Γ. It passes over one filled level for every 20 anions, and up to as many empty ones that are spread over fewer than ten atoms. The optical permittivity is from r²SCAN in VASP.", "check_against_measurements": {"summary": "Barriers for holes were compared with 18 photoemission values from three groups, mostly of simple oxides on GaN. A change of insulator within one group's values was 0.63 eV off, against 1.03 eV for predicting no change, but among the metal oxides alone it was hardly better than predicting no change. Barriers for electrons failed the same check (1.6 eV off, no better than no change), and oxynitrides, the interface's own dipole and the other properties are unchecked.", "properties": {"barrier for holes": {"bar": "missed, with an error in a change of 0.63 eV, where 0.5 was allowed and predicting no change gives 1.03", "least_change_taken_as_resolved": "0.65 eV"}}, "failed": {"barrier for electrons": "an error in a change of 1.63 eV, against a bar of 0.50 and 1.60 for predicting no change"}}, "known_limit": "Against 12 measured cases on GaN and SiC, ten of this method's conduction edges were within about 0.8 eV, as often high as low. MgO's was about 3 eV too low, and that of an oxide of Al and Ti 1.5 eV too high. So a change in the barrier for electrons between insulators was no better than predicting none.", "caveats": ["By our own rule, a cell is partly crystallised if its cations' strongest Bragg peak is over half a perfect crystal's. Glassy ones have 0.15 to 0.4 of it, and some lie between.", "The hybrid's gaps of these glasses can miss those of real films by about 2 eV either way. Silica's is 9.9 eV against a measured 8.9 (Afanas'ev and Stesmans, 2000), and MgO's barriers on GaN are 2.3 eV for holes and 0.1 for electrons, against a measured 1.2 and 2.8 (Supardan and colleagues, 2019)."], "quench_ps": 13.8, "partly_crystallised": false, "density_g_cm3": 1.801, "optical_permittivity_zz": 1.968, "gap_ev": {"r2scan": 6.452, "hse06": 7.498, "dielectric_dependent_pbe0": 10.878, "dielectric_dependent_pbe0_with_vibrations": 10.579}, "cations": {"B": {"anions_around": 2.889, "median_bond_angstrom": 1.368}, "Si": {"anions_around": 4.0, "median_bond_angstrom": 1.617}}, "largest_force_left_ev_angstrom": 0.019, "structure_from_learned_potential": {"lattice_angstrom": [[12.705, 0.0, 0.0], [0.0, 12.705, 0.0], [0.0, 0.0, 12.705]], "sites_fractional": [["B", 0.9467, 0.7297, 0.4068], ["Si", 0.8739, 0.561, 0.2794], ["O", 0.5093, 0.4587, 0.7514], ["O", 0.1244, 0.422, 0.9054], ["Si", 0.9255, 0.6303, 0.7936], ["B", 0.1397, 0.1423, 0.4692], ["O", 0.8027, 0.6146, 0.7619], ["Si", 0.5809, 0.869, 0.1924], ["O", 0.9581, 0.2119, 0.3157], ["O", 0.9462, 0.8366, 0.3883], ["O", 0.8409, 0.8261, 0.011], ["O", 0.3528, 0.8418, 0.9772], ["Si", 0.8663, 0.9148, 0.324], ["O", 0.0861, 0.3806, 0.2866], ["B", 0.6776, 0.5496, 0.1651], ["O", 0.8858, 0.1602, 0.1597], ["B", 0.8388, 0.1223, 0.0717], ["O", 0.3861, 0.059, 0.5892], ["Si", 0.4078, 0.7682, 0.0664], ["O", 0.2473, 0.509, 0.0204], ["O", 0.3038, 0.2183, 0.637], ["O", 0.4794, 0.61, 0.3181], ["Si", 0.574, 0.7023, 0.5799], ["O", 0.9441, 0.7353, 0.861], ["O", 0.5966, 0.9715, 0.2701], ["O", 0.2909, 0.7158, 0.7019], ["O", 0.5535, 0.9146, 0.4573], ["O", 0.9272, 0.3321, 0.8838], ["Si", 0.709, 0.7003, 0.7624], ["O", 0.7587, 0.9211, 0.3934], ["O", 0.324, 0.036, 0.8973], ["Si", 0.0056, 0.0209, 0.818], ["O", 0.1093, 0.515, 0.5848], ["O", 0.6618, 0.8812, 0.0961], ["O", 0.1456, 0.2273, 0.4058], ["B", 0.7965, 0.1723, 0.6758], ["Si", 0.3919, 0.9289, 0.8931], ["O", 0.3965, 0.881, 0.7771], ["O", 0.9046, 0.5207, 0.5444], ["Si", 0.4873, 0.4974, 0.2601], ["O", 0.7913, 0.2094, 0.777], ["O", 0.3226, 0.6855, 0.1149], ["Si", 0.4635, 0.4905, 0.6342], ["Si", 0.6442, 0.9756, 0.3915], ["Si", 0.8727, 0.2169, 0.8759], ["O", 0.3071, 0.8891, 0.5901], ["O", 0.9848, 0.3465, 0.4655], ["B", 0.1492, 0.1186, 0.1013], ["O", 0.2002, 0.3804, 0.6846], ["B", 0.9219, 0.1299, 0.2572], ["O", 0.647, 0.6025, 0.0774], ["Si", 0.0081, 0.1222, 0.6185], ["O", 0.8079, 0.0205, 0.0657], ["O", 0.9109, 0.0322, 0.3027], ["O", 0.4376, 0.799, 0.3664], ["O", 0.6193, 0.4288, 0.4521], ["O", 0.0445, 0.0994, 0.4987], ["O", 0.4013, 0.6211, 0.8165], ["Si", 0.2023, 0.2545, 0.7044], ["O", 0.5457, 0.5807, 0.5993], ["B", 0.6664, 0.1582, 0.526], ["O", 0.9689, 0.136, 0.856], ["O", 0.9857, 0.5495, 0.219], ["O", 0.6068, 0.4847, 0.216], ["B", 0.5115, 0.4129, 0.4473], ["B", 0.5584, 0.6071, 0.0187], ["O", 0.5015, 0.6981, 0.0169], ["Si", 0.042, 0.2909, 0.365], ["B", 0.3517, 0.9705, 0.5356], ["O", 0.7098, 0.1379, 0.6219], ["O", 0.6107, 0.763, 0.2592], ["O", 0.8543, 0.459, 0.3527], ["O", 0.6563, 0.0897, 0.4441], ["O", 0.8215, 0.1894, 0.9885], ["O", 0.7818, 0.3555, 0.5159], ["O", 0.7781, 0.5654, 0.1969], ["O", 0.512, 0.9628, 0.9255], ["O", 0.0893, 0.4294, 0.086], ["O", 0.0245, 0.419, 0.7221], ["O", 0.3734, 0.9584, 0.4312], ["O", 0.1245, 0.0123, 0.8661], ["O", 0.4547, 0.4064, 0.5397], ["O", 0.8802, 0.6679, 0.3482], ["Si", 0.3664, 0.8147, 0.6733], ["O", 0.6055, 0.6451, 0.8122], ["Si", 0.2141, 0.0989, 0.8938], ["Si", 0.5351, 0.7173, 0.3508], ["Si", 0.006, 0.5931, 0.5719], ["O", 0.4626, 0.4113, 0.3515], ["O", 0.6898, 0.0192, 0.8575], ["O", 0.9225, 0.9351, 0.856], ["Si", 0.292, 0.5612, 0.1304], ["Si", 0.0085, 0.4222, 0.8492], ["O", 0.4736, 0.7722, 0.6175], ["O", 0.193, 0.146, 0.0129], ["O", 0.9919, 0.6452, 0.6865], ["O", 0.6026, 0.7075, 0.4568], ["O", 0.2301, 0.0995, 0.5094], ["O", 0.9583, 0.5362, 0.8717], ["O", 0.7521, 0.8026, 0.8257], ["O", 0.8909, 0.168, 0.623], ["O", 0.6772, 0.737, 0.6447], ["B", 0.6775, 0.348, 0.4923], ["B", 0.3084, 0.131, 0.577], ["O", 0.218, 0.2039, 0.8218], ["O", 0.4617, 0.8517, 0.1483], ["Si", 0.513, 0.5587, 0.8325], ["O", 0.0143, 0.0173, 0.6909], ["B", 0.4549, 0.8914, 0.4163], ["O", 0.109, 0.0937, 0.185], ["B", 0.1124, 0.4394, 0.6619], ["B", 0.604, 0.9908, 0.8893], ["Si", 0.8624, 0.8282, 0.887], ["B", 0.1546, 0.4539, 0.004], ["O", 0.0924, 0.2079, 0.6619], ["O", 0.1967, 0.5474, 0.2154], ["O", 0.5306, 0.5247, 0.9538], ["O", 0.6253, 0.2561, 0.5069], ["O", 0.3491, 0.5458, 0.6526], ["B", 0.3433, 0.6247, 0.7254], ["O", 0.837, 0.8658, 0.2099], ["Si", 0.8811, 0.4205, 0.4708], ["O", 0.3976, 0.4978, 0.1688], ["Si", 0.0891, 0.477, 0.2051], ["Si", 0.7885, 0.9001, 0.0979], ["O", 0.0123, 0.6857, 0.4827]]}, "structure_after_r2scan": {"lattice_angstrom": [[12.58, -0.717, -0.567], [-0.717, 12.852, 0.446], [-0.567, 0.446, 12.902]], "sites_fractional": [["B", 0.9682, 0.7371, 0.4287], ["Si", 0.873, 0.5794, 0.2875], ["O", 0.4633, 0.466, 0.7545], ["O", 0.108, 0.4095, 0.9318], ["Si", 0.911, 0.6008, 0.8053], ["B", 0.1098, 0.1469, 0.473], ["O", 0.7846, 0.5974, 0.7676], ["Si", 0.6094, 0.8679, 0.1854], ["O", 0.9401, 0.2208, 0.2972], ["O", 0.9756, 0.8445, 0.409], ["O", 0.8705, 0.795, 0.0346], ["O", 0.3707, 0.8387, 0.9552], ["Si", 0.8998, 0.9159, 0.3311], ["O", 0.0687, 0.4004, 0.2948], ["B", 0.6637, 0.5665, 0.1851], ["O", 0.8491, 0.1323, 0.1627], ["B", 0.8443, 0.0917, 0.0677], ["O", 0.3837, 0.1054, 0.5402], ["Si", 0.4196, 0.7712, 0.0555], ["O", 0.2303, 0.5186, 0.0359], ["O", 0.2938, 0.2214, 0.6245], ["O", 0.4598, 0.6266, 0.3411], ["Si", 0.5734, 0.7156, 0.5872], ["O", 0.9428, 0.6883, 0.8901], ["O", 0.6371, 0.9732, 0.2511], ["O", 0.2925, 0.7401, 0.675], ["O", 0.5908, 0.9337, 0.4425], ["O", 0.925, 0.2883, 0.8732], ["Si", 0.7042, 0.6847, 0.7771], ["O", 0.7917, 0.9227, 0.3892], ["O", 0.3378, 0.0294, 0.8728], ["Si", 0.0015, 0.9991, 0.8178], ["O", 0.1146, 0.5257, 0.6165], ["O", 0.6962, 0.8651, 0.1016], ["O", 0.1206, 0.239, 0.4148], ["B", 0.7838, 0.1571, 0.6646], ["Si", 0.4102, 0.934, 0.8751], ["O", 0.4205, 0.894, 0.7623], ["O", 0.9129, 0.5086, 0.5489], ["Si", 0.4722, 0.5203, 0.2853], ["O", 0.7735, 0.1684, 0.7678], ["O", 0.3237, 0.7002, 0.1116], ["Si", 0.4334, 0.507, 0.6335], ["Si", 0.6864, 0.9839, 0.3731], ["Si", 0.8617, 0.1727, 0.8691], ["O", 0.3391, 0.9231, 0.5719], ["O", 0.9611, 0.3411, 0.4586], ["B", 0.1575, 0.1379, 0.0613], ["O", 0.2058, 0.3774, 0.6849], ["B", 0.9154, 0.1274, 0.2527], ["O", 0.6251, 0.5741, 0.0835], ["Si", 0.99, 0.117, 0.6226], ["O", 0.8685, 0.9923, 0.0582], ["O", 0.9488, 0.0357, 0.3008], ["O", 0.4495, 0.8238, 0.3613], ["O", 0.589, 0.4056, 0.4963], ["O", 0.0119, 0.103, 0.5035], ["O", 0.384, 0.6335, 0.8014], ["Si", 0.2076, 0.2511, 0.6996], ["O", 0.5315, 0.5932, 0.6045], ["B", 0.6805, 0.1554, 0.4882], ["O", 0.9525, 0.0955, 0.861], ["O", 0.9764, 0.568, 0.2246], ["O", 0.5959, 0.5248, 0.2586], ["B", 0.4831, 0.4139, 0.4698], ["B", 0.5357, 0.5957, 0.024], ["O", 0.5003, 0.6923, 0.0244], ["Si", 0.0203, 0.3004, 0.3646], ["B", 0.3799, 0.0058, 0.5094], ["O", 0.6976, 0.1354, 0.5944], ["O", 0.6123, 0.766, 0.2681], ["O", 0.8417, 0.4716, 0.3552], ["O", 0.7153, 0.1003, 0.4133], ["O", 0.8117, 0.1506, 0.9805], ["O", 0.7649, 0.3566, 0.5131], ["O", 0.7694, 0.5974, 0.2084], ["O", 0.5322, 0.9822, 0.9163], ["O", 0.0579, 0.4554, 0.0931], ["O", 0.036, 0.3995, 0.7365], ["O", 0.419, 0.9888, 0.4187], ["O", 0.1299, 0.0139, 0.8493], ["O", 0.4172, 0.4219, 0.5471], ["O", 0.9031, 0.6751, 0.3621], ["Si", 0.3834, 0.8369, 0.655], ["O", 0.5935, 0.6329, 0.8207], ["Si", 0.2349, 0.0907, 0.8812], ["Si", 0.5326, 0.735, 0.3598], ["Si", 0.0087, 0.5904, 0.5954], ["O", 0.4442, 0.4229, 0.3675], ["O", 0.7185, 0.9722, 0.8643], ["O", 0.9519, 0.8891, 0.8654], ["Si", 0.2825, 0.5775, 0.1391], ["Si", 0.9998, 0.3942, 0.8535], ["O", 0.4838, 0.7904, 0.6105], ["O", 0.2315, 0.1165, 0.0042], ["O", 0.9804, 0.6277, 0.7056], ["O", 0.6044, 0.7285, 0.4687], ["O", 0.1992, 0.1003, 0.5078], ["O", 0.9316, 0.4903, 0.8637], ["O", 0.7625, 0.7695, 0.8546], ["O", 0.8829, 0.1709, 0.6275], ["O", 0.6788, 0.7427, 0.6639], ["B", 0.6576, 0.3342, 0.4868], ["B", 0.292, 0.1447, 0.5572], ["O", 0.2429, 0.203, 0.8163], ["O", 0.4891, 0.8579, 0.1275], ["Si", 0.4815, 0.5604, 0.834], ["O", 0.9831, 0.0066, 0.6916], ["B", 0.4847, 0.9146, 0.407], ["O", 0.0892, 0.1575, 0.1159], ["B", 0.1197, 0.4354, 0.679], ["B", 0.6282, 0.9765, 0.8885], ["Si", 0.8817, 0.7877, 0.9119], ["B", 0.1318, 0.4613, 0.021], ["O", 0.0895, 0.1956, 0.6688], ["O", 0.1892, 0.5671, 0.2196], ["O", 0.4864, 0.5241, 0.956], ["O", 0.6219, 0.2369, 0.4552], ["O", 0.3306, 0.573, 0.6321], ["B", 0.3319, 0.6461, 0.7037], ["O", 0.8719, 0.8565, 0.2241], ["Si", 0.8709, 0.4191, 0.4699], ["O", 0.3861, 0.5177, 0.1843], ["Si", 0.0717, 0.498, 0.2098], ["Si", 0.827, 0.8771, 0.1045], ["O", 0.0238, 0.6931, 0.5145]]}, "run_times": ["r²SCAN and HSE06 on the channel's crystal in our DFT code (4 atoms): 11 s on 16 vCPUs (Intel Xeon).", "melt, quench and vibrations of the glass with PET-MAD, 6 runs (126 atoms): 2,717 to 3,313 s each on 4 vCPUs (AMD EPYC).", "r²SCAN relaxation of the glass in our DFT code, 6 runs (126 atoms): 132 to 753 s each on 16 vCPUs (AMD EPYC, Intel Xeon).", "levels of the glass in our DFT code, once with HSE06 and twice with dielectric-dependent PBE0, 6 runs (126 atoms): 256 to 640 s each on 16 vCPUs (AMD EPYC, Intel Xeon).", "melt and quench of the insulator on the channel with PET-MAD, 10 runs (303 atoms): 799 to 2,002 s each on 16 vCPUs (AMD EPYC, Intel Xeon).", "r²SCAN relaxation of the stack in our DFT code, 10 runs (393 atoms): 283 to 807 s each on 16 vCPUs (AMD EPYC)."]}